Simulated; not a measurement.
{"formula": "LaY2ScSe6", "space_group": "R3", "property": "Seebeck coefficient against doping and temperature", "of": {"carriers": "electrons"}, "method": {"name": "Boltzmann equation at a constant relaxation time, on r²SCAN's bands with spin–orbit coupling and without rVV10", "program": "The DFT code and BoltzTraP2 26.3.1", "known_error": "In our only tests with gaps over 1 eV in r²SCAN, on three oxides and TiCoSb, whose gaps reach 2.2 eV, it fell short of all 14 measured coefficients, typically by a third."}, "notes": ["BoltzTraP2 interpolated the bands from 121 k-points that symmetry leaves distinct, and misses further points near the edges by about 2 meV.", "Each mass is that of one parabolic band with as many electrons and the same conductivity or Seebeck coefficient.", "The values without an axis are for grains of all orientations side by side.", "While one sign of carrier conducts, the coefficient depends on how the relaxation time changes with energy, and not on its length. The second set of values has scattering in proportion to the density of states, which in doped crystals missed measurements by more, nearly always falling short, and sometimes had the wrong sign.", "Doping only moves the Fermi level in the static crystal's bands, which is crude at 10²¹ per cm³. Phonon drag and polarons are left out, and whether the crystal can be so doped or so heated isn't calculated.", "The remaining notes are on the crystal's structure and ground state.", "The gap in r²SCAN+rVV10 is typically 20 to 30% too narrow, by our tests."], "caution": "Some of these results are doubtful; see the notes after them.", "structure": {"cell": {"a": 7.167, "c": 19.195}, "sites": [["La", "3a", 0, 0, 0], ["Y", "3a", 0, 0, 0.2009], ["Y", "3a", 0, 0, 0.7089], ["Sc", "3a", 0, 0, 0.5116], ["Se", "9b", 0.0081, 0.3584, 0.7744], ["Se", "9b", 0.055, 0.6898, 0.2715]], "relaxed_in": "r²SCAN+rVV10", "starting_structure": "a calculated one from the Alexandria database"}, "values": {"net_doping_per_cm3": [1e+18, 1e+19, 1e+20, 1e+21], "seebeck_coefficient_microvolt_per_K": {"300 K": [-681, -483, -288, -113], "600 K": [-767, -569, -371, -181], "900 K": [-803, -605, -407, -210]}, "seebeck_coefficient_with_scattering_by_density_of_states_microvolt_per_K": {"300 K": [-622, -424, -231, -67], "600 K": [-724, -526, -329, -150], "900 K": [-783, -584, -387, -199]}, "seebeck_coefficient_by_axis_microvolt_per_K": {"a": {"300 K": [-683, -485, -288, -110], "600 K": [-763, -565, -368, -177], "900 K": [-799, -601, -403, -206]}, "c": {"300 K": [-675, -477, -283, -129], "600 K": [-781, -583, -386, -199], "900 K": [-818, -619, -421, -225]}}, "conductivity_over_relaxation_time_1e18_per_ohm_m_s": {"300 K": [0.016, 0.15, 1.5, 12], "600 K": [0.011, 0.11, 1.1, 9.8], "900 K": [0.009, 0.09, 0.89, 8.3]}, "conductivity_over_relaxation_time_by_axis_1e18_per_ohm_m_s": {"a": {"300 K": [0.019, 0.19, 1.8, 15], "600 K": [0.013, 0.13, 1.3, 12], "900 K": [0.011, 0.11, 1.1, 9.8]}, "c": {"300 K": [0.0088, 0.087, 0.84, 6.5], "600 K": [0.0066, 0.066, 0.65, 6.0], "900 K": [0.0057, 0.057, 0.57, 5.4]}}, "fermi_level_above_the_conduction_band_bottom_eV": {"300 K": [-0.15, -0.08, -0.02, 0.06], "600 K": [-0.35, -0.23, -0.11, 0.02], "900 K": [-0.57, -0.4, -0.22, -0.02]}, "conductivity_mass_in_electron_masses": {"300 K": [1.8, 1.8, 1.9, 2.3], "600 K": [2.5, 2.5, 2.6, 2.9], "900 K": [3.1, 3.1, 3.1, 3.4]}, "seebeck_mass_in_electron_masses": {"300 K": [4.3, 4.3, 4.3, 4.2], "600 K": [4.2, 4.2, 4.2, 4.1], "900 K": [3.7, 3.7, 3.7, 3.5]}, "highest_power_factor_over_relaxation_time_1e10_W_per_m_K2_s": {"300 K": 17, "600 K": 32, "900 K": 37}, "doping_at_that_power_factor_per_cm3": {"300 K": 4e+20, "600 K": 1e+21, "900 K": 1e+21}, "seebeck_coefficient_at_that_power_factor_microvolt_per_K": {"300 K": -168, "600 K": -181, "900 K": -210}, "gap_of_these_bands_eV": 2.12}, "ground_state": {"method": "r²SCAN+rVV10", "program": "dft", "energy_above_hull_meV_per_atom": 90, "magnetic_order": "none"}, "notes_on_the_results": {"notes": ["The bands have a gap of 2.12 eV, against a gap of 2.22 eV without spin–orbit coupling. r²SCAN puts empty f bands too low and filled ones too high, so these results would be unreliable if the narrow f bands of La lay near a band edge, which this calculation doesn't tell.", "Within 0.3 eV of their bottom, the conduction bands have minima at a point near k = (0.6, −0.25, 0.05) (6 valleys) and at a point near k = (0.3, 0.28, 0.47) (6 valleys, 0.10 eV higher). Here k is in the reciprocal axes of the conventional cell. Valleys with a barrier of under 15 meV between them count as one.", "The highest power factor is sought among the dopings of 10¹⁷ to 10²¹ per cm³ that give the coefficient the carriers' own sign, and leave the Fermi level within 0.5 eV of the gap. At 600 and 900 K it is still rising at one of those limits."]}, "run_times": {"this_property": ["r²SCAN single point, 2 runs (10 atoms): 13 s (50 k-points) and 26 s (162 k-points) on 4 vCPUs (AMD EPYC).", "r²SCAN single point with band energies, 3 runs (10 atoms, 50 k-points): from 14 s (bands at 15 k-points) to 25 s (bands at 41 k-points) on 4 vCPUs (AMD EPYC), summing to 57 s.", "r²SCAN+SOC single point with band energies, 3 runs (10 atoms, 50 k-points): from 18 s (bands at 4 k-points) to 95 s (bands at 127 k-points) on 16 vCPUs (Intel Xeon), summing to 2.3 min.", "BoltzTraP2, band interpolation and Boltzmann transport (10 atoms, 30 bands, 121 irreducible k-points): 9 s on 4 vCPUs (Intel Xeon).", "BoltzTraP2, band interpolation and search for valleys (10 atoms, 30 bands, 121 irreducible k-points): 3 s on 4 vCPUs (Intel Xeon).", "Together these used 44 vCPU-minutes."]}}